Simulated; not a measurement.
{"material": "amorphous SiO₂/largely crystalline HfO₂ with an oxide layer of 50% Be and 50% La, at 3.6×10¹⁴ cations/cm²", "family": "thinner and thicker dipole layers between amorphous silica and largely crystalline hafnia", "design": {"dopant": "La", "codopant": "Be", "share": 50, "cations": 4}, "added_cations_1e14_per_cm2": {"Be": 1.81, "La": 1.81}, "method": "Learned potentials made this structure. NEP89 quenched the two films, and PET-MAD relaxed them, and then, with every mass set to 25 u, melted the middle of the stack at 5000 K, held it at 3200 K for 4.5 ps, cooled it to 1400 K in 9 ps and then to 100 K, and relaxed it. r²SCAN at 500 eV (PAW, Γ point, dipole correction) then relaxed it for up to 12 steps, towards 0.12 eV/Å. Atoms tagged 0 stayed where the potentials put them, and those tagged 2 moved as one body. The undoped stacks' and crystalline oxides' values were calculated beforehand in the DFT code, with the same PAW files. A threshold shift is the vacuum step of a blank, which is the same stack with a layer of HfO₂, less this stack's. The blank's layer has as many cations as this one. What HSE06 adds to the blank is taken from a blank with eight. No cell was tested for whether bonds still join the silica to the hafnia.", "check_against_measurements": "At this dose the method failed its check. With La, Al and Y, mean shifts from the blank were 0.165 V off, where predicting no shift gives 0.166, though the three came out in the measured order. From the stack with no layer, which wasn't the check's zero, they were 0.05 V off. The measured values were interpolated or scaled from other doses, and the other elements and quantities are unchecked at this one. No measured shift was compared for Be. Measured with La alone, in other stacks: −55 mV for each 10¹⁴/cm² (Suarez-Segovia et al., IEEE Electron Device Letters), and −0.35 V from a cap of unknown dose (Sato et al., VLSI Symposium 2008).", "limits": "There is no silicon channel, gate metal or fixed charge, and the layer was put at the interface by hand. The potentials have no explicit long-range electrostatics. PET-MAD's energies favour large dipoles more than r²SCAN's do, so it probably exaggerates differences between layers. The slab's free faces can set its gap. The melt's height is fixed by an assumed volume for each oxide, which the added thickness mostly repeats.", "note": "This is one small glass. Its step scatters from glass to glass by 0.6 to 1.2 V, depending on the layer, so only the mean of many is a prediction. A state's shares are as the DFT code divides it among the atoms, and another division would give other shares.", "zero_of_the_shifts": "The blank only adds HfO₂ to HfO₂, which should shift nothing, yet its vacuum step lies 0.21 ± 0.05 V from that of the stack with no layer, for an unknown cause. So the zero of these shifts is unsure by about that much, and those from the blank were mostly more negative than the measured ones.", "threshold_shift_of_all_cells_V": {"mean": -0.301, "standard_error": 0.077, "cells": 127, "mean_from_the_stack_with_no_layer": -0.089}, "r2SCAN": {"vacuum_step_hafnia_less_silica_eV": -1.077, "slab_gap_eV": 4.205, "highest_filled_state_shares": {"Si": 0.0, "O": 0.92, "Hf": 0.05, "La": 0.02, "Be": 0.0}, "lowest_empty_state_shares": {"Si": 0.0, "O": 0.33, "Hf": 0.45, "La": 0.21, "Be": 0.0}, "threshold_shift_V": -0.743, "largest_force_left_eV_per_angstrom": 0.107, "dopants": {"Be": {"effective_coordination_number": 2.91, "oxygen_bond_angstrom": 1.559, "share_of_its_oxygens_on_Si": 0.17, "share_of_its_oxygens_on_Hf": 1.0}, "La": {"effective_coordination_number": 5.29, "oxygen_bond_angstrom": 2.424, "share_of_its_oxygens_on_Si": 0.31, "share_of_its_oxygens_on_Hf": 0.85}}, "Si_O_Si_bridges": 41, "oxygens_on_one_Si": 14, "O_O_bonds": 0}, "structure_from_the_learned_potentials": {"cell_angstrom": [10.5, 10.5, 27.0], "elements": "Si Si Si O O O O O Si O O O O O O O O O Si O Si O O O Si O O O O O Si O Si O O Si Si O Si Si Si O O O Si O O O Si O O Si O Si Si O O O O O O O O Si O O O Si Si O Si Si Hf O O Hf Hf O Hf O O O O O O Hf O Hf O Hf Hf O O Hf Hf O O O O Hf O O Hf O O O O Hf Hf Hf O Hf O O O O O Hf O O O O O Hf O Hf Hf O Hf O O O Hf O Hf O O O O O Hf O O O La O O La O O Be O Be", "tags": "101000110010010110110100101010110101100011110110011011010001100101011000122122212221121222221212122211121121112211112121112121221111222221211121111111111", "positions_angstrom": [[4.967, 8.211, 11.226], [5.356, 6.507, 5.782], [5.577, 1.48, 9.105], [4.18, 5.397, 5.621], [1.628, 4.806, 5.549], [1.114, 8.47, 7.716], [4.663, 1.868, 10.434], [6.886, 4.68, 11.322], [8.049, 5.33, 5.994], [6.78, 2.412, 8.446], [10.378, 2.93, 14.236], [6.089, 2.103, 5.93], [2.906, 4.525, 7.845], [2.512, 2.922, 11.769], [0.042, 10.028, 5.917], [8.268, 9.074, 10.854], [5.6, 6.858, 11.83], [6.75, 5.894, 5.188], [3.318, 5.5, 9.071], [5.827, 9.488, 11.841], [1.043, 8.726, 6.124], [5.42, 8.175, 9.678], [2.514, 9.02, 5.564], [9.442, 9.755, 8.25], [0.67, 0.991, 9.505], [4.476, 9.098, 7.468], [3.398, 8.308, 11.524], [7.927, 3.803, 6.502], [9.201, 0.35, 15.502], [8.487, 1.21, 6.699], [8.449, 5.136, 11.213], [2.216, 1.42, 9.691], [0.017, 8.71, 8.874], [1.741, 5.198, 12.908], [3.513, 2.834, 5.908], [2.995, 2.246, 17.156], [9.639, 9.796, 14.313], [0.571, 7.324, 5.463], [4.574, 1.642, 6.281], [4.758, 7.742, 8.302], [3.117, 1.617, 11.024], [0.182, 8.192, 12.065], [6.475, 0.207, 9.619], [2.91, 0.386, 12.078], [0.358, 5.767, 5.902], [10.237, 1.648, 10.675], [0.731, 9.816, 9.889], [5.62, 6.753, 7.364], [9.351, 6.058, 8.428], [2.376, 5.206, 10.354], [8.856, 5.105, 9.64], [4.083, 9.208, 5.887], [4.846, 5.3, 9.695], [2.701, 4.527, 11.83], [9.804, 0.37, 7.121], [9.808, 7.359, 9.315], [4.896, 7.964, 5.162], [0.142, 5.61, 7.523], [4.504, 1.344, 7.886], [7.601, 0.995, 11.914], [4.301, 4.669, 12.166], [0.369, 1.413, 7.826], [4.37, 0.25, 5.463], [5.418, 5.355, 11.236], [9.456, 5.36, 5.167], [8.678, 6.597, 11.988], [3.315, 7.041, 8.468], [9.058, 8.221, 12.03], [7.101, 10.203, 11.019], [8.207, 6.273, 7.314], [3.06, 4.377, 6.222], [7.349, 2.369, 6.91], [8.13, 4.739, 17.52], [9.971, 5.168, 21.781], [6.474, 7.975, 21.837], [8.02, 0.164, 17.533], [1.224, 9.126, 21.406], [9.973, 10.418, 21.782], [8.222, 3.875, 21.41], [8.361, 6.152, 16.177], [1.223, 7.656, 20.015], [1.221, 5.131, 19.823], [2.972, 5.168, 21.777], [4.84, 6.953, 16.509], [10.133, 6.326, 18.224], [2.973, 1.292, 20.307], [1.672, 2.124, 16.273], [8.225, 9.125, 21.41], [6.47, 2.725, 21.837], [6.472, 1.289, 20.312], [1.222, 3.876, 21.405], [8.22, 2.404, 20.024], [6.483, 1.294, 18.299], [2.974, 6.542, 20.307], [6.421, 2.354, 15.548], [4.731, 10.381, 19.824], [6.324, 9.186, 17.913], [2.974, 7.978, 21.832], [4.728, 5.132, 19.825], [4.723, 3.876, 21.407], [2.961, 0.977, 18.211], [2.864, 6.558, 18.217], [10.19, 2.176, 16.104], [8.223, 7.655, 20.021], [8.52, 9.056, 13.341], [1.228, 8.992, 17.396], [8.222, 5.128, 19.827], [2.931, 7.598, 16.183], [10.252, 7.824, 16.837], [1.896, 9.182, 12.536], [4.725, 7.656, 20.019], [9.97, 1.29, 20.31], [3.908, 9.394, 16.43], [8.215, 2.6, 16.707], [2.691, 8.498, 14.234], [5.508, 1.622, 13.813], [8.222, 10.379, 19.827], [6.8, 7.651, 16.646], [6.472, 5.166, 21.784], [10.095, 0.794, 18.013], [6.498, 0.415, 16.029], [8.558, 8.769, 17.129], [1.221, 10.381, 19.823], [9.512, 2.062, 12.573], [9.976, 7.977, 21.833], [4.896, 0.086, 17.685], [4.726, 9.126, 21.408], [1.22, 2.405, 20.016], [1.439, 5.114, 17.596], [4.422, 1.92, 16.431], [6.171, 4.12, 16.678], [10.248, 4.038, 17.012], [6.474, 6.539, 20.311], [4.723, 2.406, 20.018], [9.972, 6.54, 20.309], [6.473, 10.416, 21.786], [2.974, 10.418, 21.776], [7.804, 2.51, 13.871], [2.971, 2.728, 21.831], [10.394, 8.513, 14.912], [4.613, 5.212, 17.536], [6.41, 8.321, 14.898], [9.973, 2.727, 21.834], [6.581, 6.115, 18.178], [10.433, 5.355, 14.044], [0.022, 0.24, 13.272], [3.088, 5.297, 16.158], [5.003, 9.84, 14.282], [9.347, 4.088, 12.057], [3.009, 3.656, 17.989], [0.922, 10.273, 18.246], [1.027, 6.46, 16.005], [6.772, 1.783, 13.014]]}, "structure_after_r2SCAN": {"cell_angstrom": [10.5, 10.5, 27.0], "elements": "Si Si Si O O O O O Si O O O O O O O O O Si O Si O O O Si O O O O O Si O Si O O Si Si O Si Si Si O O O Si O O O Si O O Si O Si Si O O O O O O O O Si O O O Si Si O Si Si Hf O O Hf Hf O Hf O O O O O O Hf O Hf O Hf Hf O O Hf Hf O O O O Hf O O Hf O O O O Hf Hf Hf O Hf O O O O O Hf O O O O O Hf O Hf Hf O Hf O O O Hf O Hf O O O O O Hf O O O La O O La O O Be O Be", "tags": "101000110010010110110100101010110101100011110110011011010001100101011000122122212221121222221212122211121121112211112121112121221111222221211121111111111", "positions_angstrom": [[4.986, 8.168, 11.144], [5.356, 6.507, 5.782], [5.592, 1.461, 9.082], [4.18, 5.397, 5.621], [1.628, 4.806, 5.549], [1.114, 8.47, 7.716], [4.717, 1.855, 10.423], [6.861, 4.627, 11.288], [8.049, 5.33, 5.994], [6.78, 2.412, 8.446], [10.512, 2.829, 13.972], [6.089, 2.103, 5.93], [2.906, 4.525, 7.845], [2.512, 2.88, 11.71], [0.042, 10.028, 5.917], [8.258, 8.995, 10.734], [5.565, 6.821, 11.806], [6.75, 5.894, 5.188], [3.317, 5.498, 9.067], [5.837, 9.462, 11.732], [1.043, 8.726, 6.124], [5.531, 8.104, 9.629], [2.514, 9.02, 5.564], [9.442, 9.755, 8.25], [0.736, 0.987, 9.44], [4.476, 9.098, 7.468], [3.4, 8.306, 11.272], [7.927, 3.803, 6.502], [9.35, 0.374, 15.185], [8.487, 1.21, 6.699], [8.415, 5.086, 11.141], [2.29, 1.362, 9.644], [0.017, 8.71, 8.874], [1.74, 5.171, 12.868], [3.513, 2.834, 5.908], [3.171, 2.217, 16.818], [9.789, 9.777, 14.048], [0.571, 7.324, 5.463], [4.574, 1.642, 6.281], [4.758, 7.742, 8.302], [3.169, 1.591, 10.988], [0.195, 8.085, 11.84], [6.468, 0.147, 9.502], [3.0, 0.342, 12.027], [0.358, 5.767, 5.902], [10.275, 1.691, 10.524], [0.764, 9.814, 9.874], [5.62, 6.753, 7.364], [9.351, 6.058, 8.428], [2.371, 5.188, 10.336], [8.819, 5.072, 9.577], [4.083, 9.208, 5.887], [4.844, 5.274, 9.67], [2.692, 4.488, 11.802], [9.804, 0.37, 7.121], [9.811, 7.353, 9.3], [4.896, 7.964, 5.162], [0.142, 5.61, 7.523], [4.504, 1.344, 7.886], [7.651, 0.938, 11.741], [4.289, 4.624, 12.14], [0.369, 1.413, 7.826], [4.37, 0.25, 5.463], [5.397, 5.316, 11.215], [9.456, 5.36, 5.167], [8.633, 6.542, 11.903], [3.315, 7.041, 8.468], [9.077, 8.14, 11.882], [7.113, 10.141, 10.894], [8.207, 6.273, 7.314], [3.06, 4.377, 6.222], [7.349, 2.369, 6.91], [8.329, 4.784, 17.172], [10.152, 5.143, 21.415], [6.655, 7.95, 21.47], [8.168, 0.091, 17.171], [1.405, 9.101, 21.039], [10.154, 10.393, 21.416], [8.402, 3.85, 21.044], [8.486, 6.1, 15.702], [1.404, 7.631, 19.648], [1.402, 5.106, 19.457], [3.152, 5.143, 21.41], [5.026, 6.848, 16.114], [10.215, 6.284, 17.845], [3.154, 1.267, 19.94], [1.846, 2.136, 15.941], [8.405, 9.1, 21.043], [6.65, 2.7, 21.471], [6.652, 1.264, 19.946], [1.403, 3.851, 21.038], [8.401, 2.379, 19.657], [6.65, 1.263, 17.933], [3.154, 6.517, 19.94], [6.58, 2.362, 15.28], [4.912, 10.356, 19.458], [6.528, 9.141, 17.53], [3.154, 7.953, 21.466], [4.909, 5.107, 19.459], [4.904, 3.85, 21.041], [3.105, 0.939, 17.856], [3.038, 6.537, 17.861], [10.355, 2.15, 15.855], [8.404, 7.63, 19.654], [8.621, 8.984, 13.212], [1.37, 9.016, 17.103], [8.402, 5.104, 19.46], [3.137, 7.503, 15.792], [10.462, 7.842, 16.519], [1.884, 9.128, 12.328], [4.906, 7.631, 19.652], [10.151, 1.264, 19.943], [4.044, 9.307, 16.176], [8.404, 2.656, 16.418], [2.846, 8.461, 13.94], [5.579, 1.756, 13.545], [8.402, 10.354, 19.461], [6.936, 7.641, 16.157], [6.653, 5.141, 21.417], [10.283, 0.796, 17.668], [6.672, 0.407, 15.681], [8.717, 8.733, 16.62], [1.402, 10.356, 19.456], [9.572, 2.028, 12.389], [10.156, 7.952, 21.466], [5.067, 0.024, 17.359], [4.907, 9.101, 21.041], [1.401, 2.38, 19.649], [1.651, 5.077, 17.232], [4.577, 1.837, 16.09], [6.325, 4.098, 16.38], [10.442, 4.106, 16.526], [6.655, 6.514, 19.944], [4.904, 2.381, 19.651], [10.152, 6.516, 19.942], [6.654, 10.391, 21.419], [3.155, 10.393, 21.409], [7.904, 2.527, 13.628], [3.151, 2.703, 21.464], [10.676, 8.564, 14.606], [4.81, 5.173, 17.213], [6.357, 8.404, 14.521], [10.154, 2.702, 21.468], [6.783, 6.13, 17.802], [10.364, 5.249, 13.94], [0.143, 0.165, 12.95], [3.25, 5.22, 15.837], [4.929, 10.034, 14.019], [9.364, 4.056, 11.927], [3.214, 3.612, 17.67], [1.125, 10.308, 17.899], [1.222, 6.475, 15.698], [6.848, 1.838, 12.759]]}, "run_times": ["melt and quench of 2 cells with the learned potential PET-MAD, 64 runs (153 atoms): 1,815 to 4,744 s each on 4 vCPUs (AMD EPYC, Intel Xeon).", "r²SCAN relaxation, 127 runs (153 atoms): 96 to 649 s each on 16 vCPUs (AMD EPYC, Intel Xeon).", "HSE06 single point, 4 runs (153 atoms): 370 to 755 s each on 16 vCPUs (AMD EPYC, Intel Xeon)."]}